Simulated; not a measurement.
{"formula": "Zr8C5N3", "space_group": "R-3m", "property": "phonon-limited electrical resistivity", "method": {"name": "Harmonic phonons and their coupling to the electrons by linear response in r²SCAN, without spin–orbit coupling, and then the Boltzmann equation, whose result our own script scales to the converged plasma energy", "program": "dft", "known_error": "In our tests it gave 0.35 to 1.6 times the measured resistivities of 37 compounds, and typically 0.85 times."}, "notes": ["The mesh of phonons stands for a supercell 11 Å wide. The electrons' smearing of 0.4 eV, with which the phonons were calculated, can hide a weak charge-density wave. For the sums over the Fermi surface, the phonons and their coupling were interpolated onto a much denser mesh.", "The resistivity that is given without an axis is the inverse of the conductivity's mean over directions, the mean free path is a mean too, and the plasma energy a root mean square.", "The wire is a square one along the best of three directions at right angles, whose walls scatter every electron diffusely. Wires in other directions may differ: in our two tests on cubic metals, they gave up to 7% more in NiAl, and about twice as much in ReO₃.", "In our tests on 20 superconductors, λ in r²SCAN was typically 1.5 times the value inferred from experiment."], "caution": "Some of these results are doubtful; see the notes after them.", "values": {"resistivity_300K_microohm_cm": 14, "resistivity_by_axis_300K_microohm_cm": {"a": 14, "c": 14}, "resistivity_rise_300K_percent_per_K": 0.48, "resistivity_77K_microohm_cm": 0.86, "resistivity_of_8nm_wire_along_best_of_three_axes_300K_microohm_cm": 32, "current_weighted_mean_free_path_300K_nm": 9.9, "drude_lifetime_300K_fs": 11, "electronic_thermal_conductivity_by_wiedemann_franz_300K_W_per_m_K": 52, "plasma_energy_eV": 5.7, "plasma_energy_by_axis_eV": {"a": 5.7, "c": 5.6}, "root_mean_square_fermi_speed_1e6_m_per_s": 0.86, "states_of_both_spins_at_fermi_level_per_eV_per_atom": 0.21, "electron_phonon_coupling_lambda": 0.42, "transport_electron_phonon_coupling": 0.5, "phonon_energy_below_which_half_of_the_transport_coupling_lies_meV": 36, "phonon_energy_below_which_half_of_the_resistivity_at_77K_lies_meV": 23}, "structure": {"cell": {"a": 6.599, "c": 16.167}, "sites": [["Zr", "6c", 0, 0, 0.2489], ["Zr", "18h", 0.1663, 0.8337, 0.0837], ["C", "3a", 0, 0, 0], ["C", "3b", 0, 0, 0.5], ["C", "9d", 0.5, 0, 0.5], ["N", "9e", 0.5, 0, 0]], "relaxed_in": "r²SCAN", "starting_structure": "a guess, made by putting other elements into another crystal's structure, and relaxing or resizing it with learned potentials"}, "ground_state": {"method": "r²SCAN", "program": "dft", "energy_above_hull_meV_per_atom": 6, "magnetic_order": "none"}, "notes_on_the_results": {"notes": ["In μΩ cm, the resistivity is 1207 times the transport coupling, λ_tr, over the square of the plasma energy in eV, times 0.77 for how fully 300 K excites the phonons, and times 0.96 for the rest: the current favours the states that scatter least, and the bands change within kT of the Fermi level. The rise with temperature and the value at 77 K are by Ziman's formula, which at 77 K lay 10 to 80% above the full Boltzmann equation in our tests.", "The mean free path isn't scaled to the converged plasma energy, and its convergence with the mesh for the Fermi surface wasn't checked. With an eighth of the points on the mesh for the Fermi surface, the resistivity comes out 1% lower, and the wire's differs by 1%. The full mesh's density of states is within 3% of the converged one. The phonons' own mesh wasn't refined. The phonons were calculated directly at none of the wavevectors that would double the primitive cell, so an instability there could be missed."]}, "run_times": {"this_property": ["r²SCAN single point, 2 runs (16 atoms): 7 s (4×4×4 k-mesh) and 23 s (432 k-points) on 4 vCPUs (Intel Xeon).", "r²SCAN relaxation (16 atoms, 6×6×6 k-mesh, 2 steps): 4 s on 16 vCPUs (AMD EPYC).", "r²SCAN DFPT electron–phonon coupling with its ground state, Boltzmann resistivity and Eliashberg equations (16 atoms, 243 k-points, 9-point q-mesh, 4,608-point fine k- and q-mesh): 6.0 h on 60 vCPUs (Intel Xeon).", "Together these used 358 vCPU-hours."]}}